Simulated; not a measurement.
{"formula": "Ag2TcO2F4", "space_group": "C2/m", "property": "relaxed structure and formation energy", "method": {"name": "r²SCAN", "program": "dft", "known_error": "On oxides and halides in our tests, it missed measured formation enthalpies by 0.07 eV per atom and volumes by 1% on average. Its competing phases and elements may have used any of our builds. Put on one zero, their energies agreed within 0.13 meV per atom in nine of ten, but about one magnetic run in fifty ended in another state."}, "notes": ["A learned potential took the relaxation's first steps, and DFT finished it. No distortion of lower symmetry was looked for, except any that an order of spins or orbitals brings, so the crystal may be unstable against one.", "The hull is built from a list of measured and predicted phases of these elements, in the same method. Most of those were relaxed by a learned potential and then loosely by DFT, which in a few left the potential's cell as it was.", "In our tests the cohesive energies of 22 transition metals missed by 0.4 eV per atom on average, and a compound carries its elements' errors in proportion.", "The density takes Tc's mass number as 98.", "The formation energy is relative to fcc Ag, hcp Tc, O₂ molecules and F₂ molecules.", "Our list of phases has no other structure of this formula, so none was compared.", "Technetium has no stable isotope, so this crystal is radioactive.", "r²SCAN can choose the wrong magnetic order, or give one to a crystal that really has none."], "caution": "Some of these results are doubtful; see the notes after them.", "structure": {"cell": {"a": 5.367, "b": 9.766, "c": 4.897, "beta": 98.22}, "sites": [["Ag", "4h", 0.5, -0.1672, 0.5], ["Tc", "2a", 0, 0, 0], ["O", "4i", 0.2788, 0, 0.2402], ["F", "8j", 0.1415, 0.1421, 0.788]], "relaxed_in": "r²SCAN", "before_relaxation": {"source": "a calculated one from the Alexandria database", "space_group": "C2/m", "cell": {"a": 10.171, "b": 5.871, "c": 5.003, "beta": 110.43}, "sites": [["Ag", "4i", 0.371, 0, 0.5971], ["Tc", "2a", 0, 0, 0], ["O", "4i", 0.1586, 0, 0.3006], ["F", "8j", 0.0729, 0.2489, 0.8241]]}}, "values": {"formation_energy_eV_per_atom": -1.569, "energy_above_hull_meV_per_atom": 27, "cohesive_energy_eV_per_atom": 3.92, "band_gap_eV": 0.89, "gap_is_direct": false, "least_direct_gap_eV": 1.25, "density_g_per_cm3": 5.51, "volume_Å3_per_atom": 14.11, "magnetic_order": "ferromagnetic", "kind_of_order_is_decided_in_this_method": false, "net_moment_μB_per_formula_unit": 1.0, "dimensions_of_bonding": 3, "is_polar": false, "nearest_neighbours_Å": {"Tc–O": 1.77, "Tc–F": 1.95, "Ag–O": 2.29}, "neighbours": {"Ag": "2 O at 2.29 Å, 4 F (2 at 2.39 and 2 at 2.55 Å) and 2 Ag at 3.13 Å [AgO₂F₄ octahedron, angles 78 to 101°]", "Tc": "2 O at 1.77 Å (180° apart) and 4 F at 1.95 Å [TcO₂F₄ octahedron]", "O": "1 Tc at 1.77 Å and 2 Ag at 2.29 Å", "F": "1 Tc at 1.95 Å and 2 Ag at 2.39 and 2.55 Å"}, "shortest_distances_of_other_pairs_Å": {"Ag–Tc": 3.74}, "lowest_mixture_of_other_formulas": [{"formula": "Ag6TcF12", "space_group": "R-3", "share_of_atoms": 0.352, "formation_energy_eV_per_atom": -1.583, "structure_is_from": "Alexandria"}, {"formula": "AgTcO4", "space_group": "I4_1/a", "share_of_atoms": 0.296, "formation_energy_eV_per_atom": -1.227, "structure_is_from": "the Materials Project"}, {"formula": "Ag2TcF6", "space_group": "P4_2/mnm", "share_of_atoms": 0.278, "formation_energy_eV_per_atom": -1.924, "structure_is_from": "OQMD"}, {"formula": "TcO2F3", "space_group": "P2_1/c", "share_of_atoms": 0.074, "formation_energy_eV_per_atom": -1.905, "structure_is_by_analogy": true}], "energy_above_that_mixture_meV_per_atom": 27}, "notes_on_the_results": {"notes": ["The lowest orders that were compared lie within 1 meV per magnetic atom of each other, so in this method the crystal would order only below about 10 K, if at all, unless other pairs of spins couple more strongly.", "Through its 2 O and 4 F, Ag shares edges with 3 Ag, and corners with 6 Tc. Through its 2 O and 4 F, Tc shares corners with 12 Ag.", "The magnetic order is undecided, since the lowest states are too close to rank with confidence.", "The gap depends on the order: in r²SCAN and on the same k-points, another state, with opposed spins and no net moment, has a gap that is 0.13 eV wider.", "The band gap is indirect, from a point near k = (0.54, 0.04, −0.47) to the zone-boundary point k = (0, 1, 0.5). Both edges of the gap belong to the majority spin. The least direct gap within one spin lies at the zone-boundary point k = (0, 1, 0.5). Here k is in the reciprocal axes of the conventional cell.", "Without a U, the gap in r²SCAN of a compound with moments on an open d shell can be several times too narrow."]}, "run_times": {"relaxation_and_ground_state": ["The learned potential PET-MAD, first guess at the structure, which DFT may not use (9 atoms): 9 s on 4 vCPUs (Intel Xeon).", "r²SCAN single point, 12 runs: from 8 s (9 atoms, 90 k-points, spin-polarised, light settings) to 23 s (9 atoms, 216 k-points, spin-polarised, light settings) on 4 vCPUs (Intel Xeon), summing to 3.0 min.", "r²SCAN single point, 12 runs (spin-polarised): from 6 s (18 atoms, 40 k-points, light settings) to 21 s (9 atoms, 336 k-points) on 16 vCPUs, summing to 2.6 min.", "r²SCAN relaxation, 12 runs (spin-polarised): from 5 s (18 atoms, 45 k-points, 3 steps) to 61 s (18 atoms, 40 k-points, 9 steps) on 16 vCPUs, summing to 3.9 min.", "r²SCAN single point with band energies, 2 runs (9 atoms, 336 k-points, spin-polarised): 19 s (bands at 85 k-points) and 21 s (bands at 542 k-points) on 16 vCPUs (Intel Xeon).", "Together these used 2.1 vCPU-hours."]}}